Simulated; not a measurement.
{"formula": "Ca5SnSe6", "space_group": "C2/m", "property": "Raman spectrum", "method": {"name": "harmonic modes at Γ, from force constants by displacements in r²SCAN+rVV10, and Born charges and Raman tensors by perturbation theory in r²SCAN, with Placzek's formula for a powder's areas at 532 nm and 300 K, off resonance", "program": "The DFT code, with our own scripts for the modes, their symmetries and their areas", "known_error": "In our tests on 40 insulators, half of 110 measured Raman lines were met within 1.4%, and nine in ten within 7%; the line of largest area was the one that is measured strongest in 8 of 10 crystals (whose spectra we took from memory), and no efficiency was set against a measured one."}, "notes": ["Strongest means of largest area. Widths aren't calculated, and a narrow line may stand taller.", "Only a few kinds of bond are examined in naming a mode's motion, so it may also stretch others.", "The values leave out spin–orbit coupling.", "The remaining notes are on the crystal's structure and ground state.", "The gap in r²SCAN+rVV10 is typically 20 to 30% too narrow, by our tests."], "caution": "Some of these results are doubtful; see the notes after them.", "structure": {"cell": {"a": 7.272, "b": 12.596, "c": 7.268, "beta": 109.49}, "sites": [["Ca", "2a", 0, 0, 0], ["Ca", "4g", 0, 0.3353, 0], ["Ca", "4h", 0, 0.1672, 0.5], ["Sn", "2d", 0, 0.5, 0.5], ["Se", "4i", 0.2464, 0, 0.7521], ["Se", "8j", 0.2471, 0.1687, 0.2476]], "relaxed_in": "r²SCAN+rVV10", "starting_structure": "a calculated one from the Alexandria database"}, "values": {"lines_allowed_by_symmetry": 15, "strongest_line_cm-1": 158, "strongest_line_percent_of_area": 11, "strongest_line_efficiency_1e-9_per_cm_per_sr": 92, "total_efficiency_1e-9_per_cm_per_sr": 820, "lines": [{"frequency_cm-1": 110, "symmetry": "Bg", "area_percent_of_strongest": 96, "kinetic_energy_and_motion": "Se 74%, Ca 26%"}, {"frequency_cm-1": 113, "symmetry": "Ag", "area_percent_of_strongest": 52, "kinetic_energy_and_motion": "Se 77%, Ca 23%"}, {"frequency_cm-1": 115, "symmetry": "Bg", "area_percent_of_strongest": 18, "kinetic_energy_and_motion": "Se 79%, Ca 21%"}, {"frequency_cm-1": 116, "symmetry": "Bg", "area_percent_of_strongest": 20, "kinetic_energy_and_motion": "Se 81%, Ca 19%"}, {"frequency_cm-1": 122, "symmetry": "Ag", "area_percent_of_strongest": 94, "kinetic_energy_and_motion": "Se 99%"}, {"frequency_cm-1": 124, "symmetry": "Bg", "area_percent_of_strongest": 68, "kinetic_energy_and_motion": "Se 96%"}, {"frequency_cm-1": 138, "symmetry": "Ag", "area_percent_of_strongest": 56, "kinetic_energy_and_motion": "Se 95%"}, {"frequency_cm-1": 144, "symmetry": "Ag", "area_percent_of_strongest": 62, "kinetic_energy_and_motion": "Se 96%"}, {"frequency_cm-1": 158, "symmetry": "Ag", "area_percent_of_strongest": 100, "kinetic_energy_and_motion": "Se 100%"}, {"frequency_cm-1": 168, "symmetry": "Bg", "area_percent_of_strongest": 38, "kinetic_energy_and_motion": "Ca 82%, Se 18%; stretches Ca–Se"}, {"frequency_cm-1": 172, "symmetry": "Bg", "area_percent_of_strongest": 16, "kinetic_energy_and_motion": "Ca 81%, Se 19%; stretches Ca–Se"}, {"frequency_cm-1": 189, "symmetry": "Ag", "area_percent_of_strongest": 47, "kinetic_energy_and_motion": "Ca 73%, Se 27%; stretches Ca–Se"}, {"frequency_cm-1": 192, "symmetry": "Bg", "area_percent_of_strongest": 27, "kinetic_energy_and_motion": "Ca 74%, Se 26%; stretches Ca–Se"}, {"frequency_cm-1": 209, "symmetry": "Ag", "area_percent_of_strongest": 99, "kinetic_energy_and_motion": "Ca 95%; stretches Ca–Se"}, {"frequency_cm-1": 209, "symmetry": "Bg", "area_percent_of_strongest": 93, "kinetic_energy_and_motion": "Ca 93%; stretches Ca–Se"}], "optical_modes_by_where_symmetry_allows_them": {"Raman": "7Ag + 8Bg", "infrared": "7Au + 11Bu"}, "mean_electronic_permittivity": 6.16}, "ground_state": {"method": "r²SCAN+rVV10", "program": "dft", "energy_above_hull_meV_per_atom": 26, "magnetic_order": "none"}, "notes_on_the_results": {"notes": ["The line at 209 cm⁻¹ is 99% as strong as the strongest, so a small error could make them change places.", "In the vibration at 158 cm⁻¹, with the largest move of an atom taken as 0.1 Å, the first-order changes of length include −0.06 to +0.06 Å for Ca–Se (2.93 to 2.97 Å long, and changing most at 2.97).", "For the three strongest lines, the sites with at least 15% of the kinetic energy are: Se2 (64%) and Se1 (36%) in the Ag line at 158 cm⁻¹; Ca2 (60%) and Ca3 (35%) in the Ag line at 209 cm⁻¹; Se2 (71%) and Ca2 (15%) in the Bg line at 110 cm⁻¹. An element's sites are numbered in the structure's order.", "With a least direct gap of only 2.42 eV in r²SCAN+rVV10, the Raman strengths are rough, and in our test a gap of 1.2 eV gave ZnO the wrong strongest line. They grow fast as a gap narrows, so any error in the gap shows in them, and a laser of 2.33 eV that is near the real gap, or above it, gives other strengths, by resonance.", "A separate calculation of its harmonic spectrum, by frozen waves, found no imaginary mode at its own wavevectors."]}, "run_times": {"this_property": ["r²SCAN+rVV10 finite-difference Γ-point phonons with their ground state (12 atoms, 60 k-points): 3.5 min on 16 vCPUs (Intel Xeon).", "r²SCAN DFPT permittivity and Born charges with their ground state (12 atoms, 60 k-points, further k-points of its own for the field's response): 27 s on 16 vCPUs (AMD EPYC).", "r²SCAN DFPT Raman tensors and χ⁽²⁾ with their ground state (12 atoms, 4×4×4 k-mesh, further k-points of its own for the field's response): 5.2 min on 16 vCPUs (Intel Xeon).", "Together these used 2.4 vCPU-hours."]}}